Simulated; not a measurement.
{"formula": "Zr4CoSn", "space_group": "P4/mcc", "property": "magnetic moments under pressure", "method": {"name": "r²SCAN, from cells of slightly less and more volume with the shape and atoms relaxed, at 0 K", "program": "dft", "known_error": "In our tests of r²SCAN on three strongly magnetic metals, the net moment's fall with pressure was within 12% of the measured one in two of them, but three times too small in YFe₂, and in 29 crystals whose d ln m/d ln V was 1 or more, another meta-GGA found no magnetic order in half, and typically differed by a factor of two in the rest."}, "notes": ["The values leave out spin–orbit coupling.", "The remaining notes are on the crystal's structure and ground state.", "r²SCAN puts the magnetic metals Cr, Fe and Co too low in energy beside many of their compounds, so one that has been made can seem unstable, most of all where that element is among its competing phases."], "caution": "Some of these results are doubtful; see the notes after them.", "structure": {"cell": {"a": 6.661, "c": 5.645}, "sites": [["Zr", "8m", 0.1398, 0.3169, 0], ["Co", "2a", 0, 0, 0.25], ["Sn", "2c", 0.5, 0.5, 0.25]], "relaxed_in": "r²SCAN", "starting_structure": "a calculated one from the Alexandria database"}, "values": {"log_moment_slope_with_log_volume": 21.0, "hydrostatic_bulk_modulus_GPa": 110}, "ground_state": {"method": "r²SCAN", "program": "dft", "energy_above_hull_meV_per_atom": 88, "magnetic_order": "antiferromagnetic", "kind_of_order_is_decided_in_this_method": false}, "notes_on_the_results": {"notes": ["With 2% less and more volume (steps of 0.02 in ln V), and the shape and atoms relaxed, in the same magnetic order, the pressure changes by +2.30 and −2.12 GPa, which is a bulk modulus of 110 GPa. Each 1% of volume changes a by 0.35% and c by 0.30%.", "The integral of the spin density's size, which is 0.09 μB per atom, changes by −48.68% when squeezed and by +35.36% when stretched, so d ln m/d ln V is 21.01.", "Its elastic constants didn't settle whether the structure is mechanically stable, and these results are for it with its symmetry kept.", "The remaining notes are on the crystal's structure and ground state.", "The magnetic order is undecided, since the lowest states are too close to rank with confidence. DFT often gives a metal weak moments that the real one lacks, so this one's may not be real."]}, "run_times": {"this_property": ["r²SCAN relaxation in a fixed cell, 6 runs (24 atoms, 192 k-points, spin-polarised): from 2.5 min (3 steps) to 7.0 min (4 steps) on 16 vCPUs (Intel Xeon), summing to 23 min."]}}